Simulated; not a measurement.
{"formula": "Ca3AgSn3", "space_group": "C2/m", "property": "plasma frequency and Fermi velocity", "method": {"name": "r²SCAN", "program": "The DFT code and BoltzTraP2 26.3.1", "known_error": "In our tests on 28 metals, its plasma frequencies missed the measured ones by 13% in the median and were mostly too high, most of all in the magnets Fe and FeSn, at 1.7 and 2.6 times the measured."}, "notes": ["BoltzTraP2 interpolated the bands from 431 irreducible k-points. The sums over the Fermi surface are at 300 K, without spin–orbit coupling. The plasma frequency is Drude's, unscreened. All electrons are taken to have one mean free path λ, which isn't calculated. Correlations that make electrons heavier are left out."], "structure": {"cell": {"a": 11.376, "b": 4.757, "c": 15.361, "beta": 109.45}, "sites": [["Ca", "4i", 0.0408, 0, 0.3858], ["Ca", "4i", 0.0969, 0, 0.9197], ["Ca", "4i", 0.2375, 0, 0.2297], ["Ag", "4i", 0.2563, 0, 0.608], ["Sn", "4i", 0.3682, 0, 0.4536], ["Sn", "4i", 0.3838, 0, 0.924], ["Sn", "4i", 0.4725, 0, 0.7658]], "relaxed_in": "r²SCAN", "starting_structure": "a calculated one from the Alexandria database"}, "values": {"plasma_frequency_eV": 2.5, "rms_fermi_velocity_1e5_m_per_s": 5.25, "resistivity_times_mean_free_path_1e-16_ohm_m2": 43.5, "lowest_plasma_frequency_eV": 1.37, "highest_plasma_frequency_eV": 3.42, "resistivity_times_mean_free_path_along_best_axis_1e-16_ohm_m2": 25.2, "resistivity_times_mean_free_path_along_worst_axis_1e-16_ohm_m2": 125}, "ground_state": {"method": "r²SCAN", "program": "dft", "energy_above_hull_meV_per_atom": 0, "magnetic_order": "none"}, "notes_on_the_results": {"notes": ["The plasma frequency is 3.42 eV along b, 2.28 along a and 1.37 normal to the ab plane, with a root mean square of 2.50. On their own k-mesh, these sums have 0.24 states per eV and atom at the Fermi level.", "The resistivity times λ is 25.2 × 10⁻¹⁶ Ω m² along b, 47.2 along a and 125 normal to the ab plane, with a harmonic mean of 43.5."]}, "run_times": {"this_property": ["r²SCAN single point with band energies, 2 runs (14 atoms, 144 k-points): 44 s (bands at 64 k-points) and 53 s (bands at 157 k-points) on 4 vCPUs (AMD EPYC 9R45).", "r²SCAN single point with band energies, 3 runs (14 atoms, 144 k-points): from 32 s (bands at 320 k-points) to 46 s (bands at 431 k-points) on 16 vCPUs (AMD EPYC), summing to 1.9 min.", "BoltzTraP2, band interpolation and Boltzmann transport, 3 runs (14 atoms, 6 bands): from 2 s (64 irreducible k-points) to 4 s (431 irreducible k-points) on 4 vCPUs (AMD EPYC), summing to 8 s.", "Together these used 37 vCPU-minutes."]}}